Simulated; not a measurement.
{"formula": "NbCo3In2", "space_group": "P4/mmm", "property": "relaxed structure and formation energy", "method": {"name": "r²SCAN", "program": "dft", "known_error": "On magnetic metals in our tests, it missed measured formation enthalpies by 0.08 eV per atom and volumes by 2% on average. Its competing phases and elements may have used any of our builds. Put on one zero, their energies agreed within 0.13 meV per atom in nine of ten, but about one magnetic run in fifty ended in another state."}, "notes": ["The hull is built from a list of measured and predicted phases of these elements, in the same method. Most of those were relaxed by a learned potential and then loosely by DFT, which in a few left the potential's cell as it was.", "In our tests the cohesive energies of 22 transition metals missed by 0.4 eV per atom on average, and a compound carries its elements' errors in proportion.", "The states at the Fermi level are averaged over about 0.1 eV.", "A label such as Co1 counts that element's sites, in the structure's order.", "Our list of phases has no other structure of this formula, so none was compared.", "r²SCAN puts the magnetic metals Cr, Fe and Co too low in energy beside many of their compounds, so one that has been made can seem unstable, most of all where that element is among its competing phases. In our tests, the formation energies of CoSb, Co₂P, Zr₂Co, HfCo₂, FeGe, FeSi and Cr₃Si lay about 0.1 to 0.2 eV per atom above measured ones, but those of Pt's alloys with Cr or Fe (CrPt₃, FePt, FePt₃ and Fe₃Pt) lay about as far below.", "r²SCAN can give a metal moments that are too large, or that the real one lacks, and can choose the wrong order."], "values": {"formation_energy_eV_per_atom": 0.025, "energy_above_hull_meV_per_atom": 116, "cohesive_energy_eV_per_atom": 4.21, "band_gap_eV": 0.0, "states_at_fermi_level_per_eV_per_atom": 0.46, "unenhanced_sommerfeld_coefficient_mJ_per_K2_per_mol_of_atoms": 1.08, "density_g_per_cm3": 9.13, "volume_Å3_per_atom": 15.14, "magnetic_order": "antiferromagnetic", "kind_of_order_is_decided_in_this_method": true, "net_moment_μB_per_formula_unit": 0.0, "dimensions_of_bonding": 3, "is_polar": false, "nearest_neighbours_Å": {"Nb–Co": 2.63, "Co–In": 2.72}, "neighbours": {"Nb": "8 Co at 2.63 Å, 2 In at 3.09 Å and 4 Nb at 3.11 Å", "Co1": "8 In at 2.72 Å and 4 Co at 3.11 Å", "Co2": "4 Nb at 2.63 Å, 4 In at 2.75 Å and 5 Co (1 at 2.88 and 4 at 3.11 Å)", "In": "8 Co (4 at 2.72 and 4 at 2.75 Å), 1 Nb at 3.09 Å and 4 In at 3.11 Å"}, "lowest_mixture_of_other_formulas": [{"formula": "Co2NbIn", "space_group": "Fm-3m", "share_of_atoms": 0.667, "formation_energy_eV_per_atom": -0.133, "structure_is_by_analogy": true}, {"formula": "CoIn3", "space_group": "P4_2/mnm", "share_of_atoms": 0.222, "formation_energy_eV_per_atom": -0.011, "structure_is_from": "the Materials Project"}, {"formula": "Co", "share_of_atoms": 0.111}], "energy_above_that_mixture_meV_per_atom": 116}, "structure": {"cell": {"a": 3.108, "c": 9.405}, "sites": [["Nb", "1a", 0, 0, 0], ["Co", "1d", 0.5, 0.5, 0.5], ["Co", "2h", 0.5, 0.5, 0.1529], ["In", "2g", 0, 0, 0.329]], "relaxed_in": "r²SCAN", "before_relaxation": {"source": "a guess, made by putting other elements into a known structure and scaling its cell", "space_group": "P4/mmm", "cell": {"a": 2.93, "c": 10.082}, "sites": [["Nb", "1a", 0, 0, 0], ["Co", "1d", 0.5, 0.5, 0.5], ["Co", "2h", 0.5, 0.5, 0.1921], ["In", "2g", 0, 0, 0.3434]]}}, "notes_on_the_results": {"notes": ["DFT reaches this structure both by itself and after a learned potential has taken the relaxation's first steps. No distortion of lower symmetry was looked for, except any that an order of spins or orbitals brings, so the crystal may be unstable against one.", "The formation energy is relative to bcc Nb, ferromagnetic fcc Co (lower in r²SCAN than its usual form) and tetragonal In."]}, "run_times": {"relaxation_and_ground_state": ["The learned potential PET-OMat, first guess at the structure, which DFT may not use (6 atoms): 8 s on 4 vCPUs (AMD EPYC).", "r²SCAN single point, 17 runs: from 8 s (6 atoms, 486 k-points, light settings) to 31 s (12 atoms, 324 k-points, spin-polarised, light settings) on 4 vCPUs (AMD EPYC), summing to 5.2 min.", "r²SCAN single point, 6 runs (12 atoms, spin-polarised): from 13 s (400 k-points, light settings) to 26 s (512 k-points) on 16 vCPUs (AMD EPYC), summing to 1.7 min.", "r²SCAN relaxation, 5 runs (spin-polarised): from 10 s (6 atoms, 968 k-points, 5 steps) to 23 s (12 atoms, 216 k-points, 6 steps) on 16 vCPUs (AMD EPYC), summing to 76 s.", "r²SCAN relaxation (6 atoms, 144 k-points, spin-polarised, 3 steps): 11 s on 4 vCPUs (AMD EPYC).", "r²SCAN relaxation, with its SCF unconverged (6 atoms, 243 k-points, spin-polarised, 1 step): 1.8 min on 4 vCPUs (AMD EPYC).", "r²SCAN relaxation (6 atoms, 243 k-points, spin-polarised, 6 steps): 2.0 min on 16 vCPUs (AMD EPYC).", "r²SCAN single point with band energies (12 atoms, 512 k-points, bands at 127 k-points, spin-polarised): 30 s on 16 vCPUs (AMD EPYC).", "Together these used 1.9 vCPU-hours."]}}